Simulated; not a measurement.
{"formula": "CuCd2Cl6", "space_group": "C2/m", "property": "effective masses", "method": {"name": "r²SCAN+rVV10 without spin–orbit coupling or phonons, as the bare bands' conductivity masses, averaged over each edge's carriers at 300 K", "program": "The DFT code and BoltzTraP2 26.3.1", "known_error": "We have no test on magnets, whose masses depend strongly on the functional."}, "notes": ["A carrier's mass is the harmonic mean over directions.", "The distance to the next band is the least at one k-point, among the states within 0.1 eV of the edge.", "A density-of-states mass is that of one band with both spins which would hold as many carriers.", "The moments are held in their order, which a real crystal may have lost at 300 K. Another order, even of nearly the same energy, can halve or double a heavy mass.", "Values are capped at 50 mₑ. A heavier mass is only rough, and the interpolation's noise can make it far too light.", "Coordinates of k are in the reciprocal axes of the conventional cell.", "The remaining notes are on the crystal's structure and ground state.", "Without a U, the gap in r²SCAN+rVV10 of a compound with moments on an open d shell can be several times too narrow.", "r²SCAN+rVV10 can choose the wrong magnetic order, or give one to a crystal that really has none."], "caution": "Some of these results are doubtful; see the notes after them.", "values": {"electron_mass_mₑ": 2.3, "electron_masses_by_direction_mₑ": {"along b": 1.5, "at 6° from a": 1.7, "at 6° from the normal to the ab plane": 18}, "electron_mass_within_layers_mₑ": 2.2, "electron_density_of_states_mass_mₑ": 1.6, "effective_density_of_conduction_states_at_300_K_per_cm3": 4.9e+19, "conduction_bottom_at": "zone-boundary point k = (0, 0, 0.5)", "distance_to_the_next_conduction_band_of_its_spin_eV": 2.83, "distance_to_the_conduction_bottom_of_the_other_spin_eV": 2.84, "hole_mass_mₑ": 1.8, "hole_masses_by_direction_mₑ": {"along b": 0.74, "along a": 3.0, "normal to the ab plane": "over 50"}, "hole_mass_within_layers_mₑ": 1.4, "hole_density_of_states_mass_mₑ": 2.4, "effective_density_of_valence_states_at_300_K_per_cm3": 9.4e+19, "valence_top_at": "zone-boundary point k = (1, 0, −0.5)", "distance_to_the_next_valence_band_of_its_spin_eV": 0.99, "distance_to_the_valence_top_of_the_other_spin_eV": 0.42}, "structure": {"cell": {"a": 13.127, "b": 3.788, "c": 8.69, "beta": 104.05}, "sites": [["Cu", "2a", 0, 0, 0], ["Cd", "4i", 0.3218, 0, 0.6853], ["Cl", "4i", 0.0291, 0, 0.2691], ["Cl", "4i", 0.3196, 0, 0.3801], ["Cl", "4i", 0.3672, 0, 0.9862]], "relaxed_in": "r²SCAN+rVV10", "starting_structure": "a calculated one from the Alexandria database"}, "ground_state": {"method": "r²SCAN+rVV10", "program": "dft", "energy_above_hull_meV_per_atom": 37, "magnetic_order": "ferromagnetic", "kind_of_order_is_decided_in_this_method": false}, "notes_on_the_results": {"notes": ["Holes, whose edge lies at the zone-boundary point k = (1, 0, −0.5): 0.74 mₑ along b, 3.04 along a and 1800 normal to the ab plane, with a harmonic mean of 1.79. Within the layers the mass runs from 0.74 mₑ along b to 13.8 at 25° from [101], with a harmonic mean of 1.41. Their density-of-states mass, that of one band with both spins which would hold as many carriers as all their valleys do, is 2.40 mₑ. At the edge's own wavevector, the next band of its spin lies 1.08 eV lower. Among the states within 0.1 eV of the edge, that vertical distance falls to about 0.99 eV. The other spin's edge lies about 0.42 eV lower.", "The gap of these bands, 0.34 eV, is well under HSE06's, 2.24, but HSE06 can overstate the gaps of such compounds, so either may be the nearer.", "The remaining notes are on the crystal's structure and ground state.", "The magnetic order is undecided, since the lowest states are too close to rank with confidence."]}, "run_times": {"this_property": ["r²SCAN+rVV10 single point with band energies, 5 runs (9 atoms, 240 k-points, spin-polarised): from 20 s (bands at 82 k-points) to 64 s (bands at 253 k-points) on 16 vCPUs (Intel Xeon), summing to 2.9 min.", "BoltzTraP2, band interpolation and Boltzmann transport (9 atoms, 3 bands, 589 irreducible k-points): 10 s on 4 vCPUs (Intel Xeon).", "Together these used 48 vCPU-minutes."]}}